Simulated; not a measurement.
{"formula": "Co2Se3S", "space_group": "C2/m", "property": "electric field gradients and quadrupole couplings", "method": {"name": "r²SCAN+rVV10", "program": "dft", "known_error": "In our tests on 74 crystals, 83 quadrupole couplings of various elements lay typically 10% from the measured ones, and within 25% four times in five, though small ones can be far off."}, "notes": ["The gradients are for atoms at rest. Vzz is the tensor's principal value of largest size. A coupling is the size of eQVzz/h, for the isotope's tabulated quadrupole moment Q (Stone, IAEA, INDC(NDS)-0833, 2021). A site's number counts its element's sites in the structure's order."], "caution": "Some of these results are doubtful; see the notes after them.", "structure": {"cell": {"a": 11.772, "b": 3.403, "c": 11.79, "beta": 119.81}, "sites": [["Co", "4i", 0.2477, 0, 0.3693], ["Co", "4i", 0.2474, 0, 0.8669], ["Se", "4i", 0.1278, 0, 0.4829], ["Se", "4i", 0.13, 0, 0.9809], ["Se", "4i", 0.3819, 0, 0.7727], ["S", "4i", 0.3606, 0, 0.2651]], "relaxed_in": "r²SCAN+rVV10", "starting_structure": "a calculated one from the Alexandria database"}, "values": {"sites": {"Co1": {"Vzz_1e21_V_per_m2": 1.77, "asymmetry": 0.02, "Vzz_axis": "at 67° to its shortest bond (to S)", "isotope": "59Co", "quadrupole_coupling_size_MHz": 18.0, "highest_NQR_line_MHz": 3.86}, "Co2": {"Vzz_1e21_V_per_m2": 1.39, "asymmetry": 0.27, "Vzz_axis": "at 61° to its shortest bond (to S)", "isotope": "59Co", "quadrupole_coupling_size_MHz": 14.1, "highest_NQR_line_MHz": 3.0}, "Se1": {"Vzz_1e21_V_per_m2": -3.62, "asymmetry": 0.07}, "Se2": {"Vzz_1e21_V_per_m2": -3.21, "asymmetry": 0.93}, "Se3": {"Vzz_1e21_V_per_m2": 2.51, "asymmetry": 0.99}, "S": {"Vzz_1e21_V_per_m2": 1.93, "asymmetry": 0.42, "isotope": "33S", "quadrupole_coupling_size_MHz": 3.24, "highest_NQR_line_MHz": 1.66}}}, "ground_state": {"method": "r²SCAN+rVV10", "program": "dft", "energy_above_hull_meV_per_atom": 76, "magnetic_order": "none"}, "notes_on_the_results": {"notes": ["By Löwdin's projections, Co1's d orbitals hold 7.83 electrons, and dxy + dx²−y² − (dxz + dyz)/2 − dz² is +0.05, with z along the axis of Vzz; Co2's d orbitals hold 7.81 electrons, and dxy + dx²−y² − (dxz + dyz)/2 − dz² is +0.01, with z along the axis of Vzz. These counts move charge from anions to cations, so they compare only between sites with like neighbours, and to about 0.03 electron. A positive imbalance makes Vzz more positive, but uneven p orbitals, which aren't counted, often outweigh it.", "At Se1, Se2, Se3 and S, a coarser mesh of k-points may change the gradient by up to a quarter, or by 0.04 × 10²¹ V/m² where it is small.", "Where the asymmetry is near 1, Vzz's sign and axis say little."]}, "run_times": {"this_property": ["r²SCAN+rVV10 single point with electric field gradients, 2 runs (12 atoms): 29 s (480 k-points) and 66 s (960 k-points) on 16 vCPUs (Intel Xeon).", "r²SCAN+rVV10 single point (12 atoms, 480 k-points): 27 s on 16 vCPUs (Intel Xeon).", "Together these used 33 vCPU-minutes."]}}